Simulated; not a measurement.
{"property": "core-level binding energies and their shifts (XPS)", "surface": "hydroxylated wurtzite ZnO(0001), with 5.6 bridging OH per nm²", "species": "B2H6 (diborane), after a reaction on the surface. 1 of its B is bonded to 1 O of the surface; 1 of its H is bonded to 1 Zn of the surface. It has rearranged. Within the adsorbate 1 B–H bond opened. Within the slab 4 Zn–O bonds opened.", "structure_from": "r²SCAN+rVV10 in our DFT code relaxed it, after a search with a learned potential. That search was for the whole adsorbate and met this product on the way, so other products may lie lower, and the barrier to it wasn't calculated. In that functional it lies at -1.63 eV from the clean slab and the free adsorbate.", "series": ["Core levels of the products of the adsorption of B2H6 on hydroxylated (0001) faces of semiconductors, changing the compound", "Core levels of the products of the adsorption of B2H6 on hydroxylated crystalline oxides, changing the oxide"], "slab": "The slab was cut from the bulk crystal, with 4 bilayers, of which the lowest 2 are held. It has one OH for every two top Zn, at places that were sought with the learned potential PET-MAD and ranked in r²SCAN+rVV10. Its back has H on half of the O, which fills its bands. Here its cell has 18 H, 54 O, 48 Zn and 2 B in all, on 1.08 nm², which makes 0.92 of the added species per nm². The slab is undoped, so the field of the crystal's spontaneous polarisation isn't screened by carriers.", "definition": "A binding energy is the energy that takes one electron out of that atom's core shell, with the other electrons relaxed and the nuclei held, as in the main line of an X-ray photoelectron spectrum (XPS). It counts from the clean face's vacuum level, with the substrate's own lines held where they are on the clean face, as spectra are aligned in practice. A measured spectrum counts from the sample's Fermi level, and so lies several eV lower, so it's the distances between the lines here, the substrate's included, that compare with one. A shift is this line less the other, so that a positive one is a higher binding energy. Its initial-state part is the change in the depth of the shell's Kohn–Sham level without a hole, and its final-state part is the rest, which is negative where the hole is better screened. Satellites, multiplets and vibrations are left out.", "method": "Plane-wave PAW DFT in VASP 6.6.1, in r²SCAN, HSE06 and PBEsol, all on that one structure, with a cutoff of 450 eV, real-space projectors, Gaussian smearing of 0.05 eV, the Γ point, and the Coulomb kernel cut off across the vacuum. The PAW files are H, O, Zn and B. Each energy is the difference of two self-consistent total energies, with and without the hole (ΔSCF). The hole is spherical and has no spin, and the rest of the core is frozen. The runs have no spin. The electron leaves the slab. Our own classical correction turns the thin slab, with a hole in every cell, into a thick solid with one hole. It treats the hole as a charge in a layered dielectric (after Komsa and Pasquarello, Phys. Rev. Lett. 110, 095505, 2013), whose permittivity is the slab's own answer to a field in r²SCAN. With a hole the bands' fillings are held, with few or no empty bands, so VASP's warnings of too few bands and of their order are expected. The energy is minimised until a step gains under 3 meV, or for at most 16 steps (twice, if those still gain over 30), in PBEsol from the ground state's orbitals, and then in each other functional from the last one's. That aims at the state which grows out of the ground state, though where the hole pulls an empty level down, electrons can drift into it. Charges are Bader's, from critic2, and count the hole's own. They're only a rough guide to a shift, since a hole makes its atom's basin swell, and the border between two atoms of one element moves easily. So a species' gain of Bader electrons overstates what the hole draws from the slab, most of all where its atom is bonded to the surface. A bond here is a distance within about 0.4 Å of the sum of two covalent radii.", "scale": "The calculation gives only differences, so each functional is made to match one measured line of each element, which no shift depends on: B 1s at 199.98 eV in BCl3 gas (as given by Beach, 1985); O 1s at 539.9 eV in H2O gas (as given by Ozaki et al., 2016); Zn 2p3/2 at 1021.8 eV from the Fermi level in zinc (as given by the X-Ray Data Booklet), with HSE06 made to match r²SCAN on ZnMe2 gas instead. ", "known_errors": "Our lab check was on OH, water and small molecules on oxides, half of them on TiO₂. r²SCAN missed 14 measured shifts between two lines of one element in one sample by 0.30 eV on average, or 11% of their mean size (HSE06 by 0.31 eV and PBEsol by 0.29 eV), and by 1.1 at most, and had the right sign in 14 of the 14 of 0.2 eV or more. It missed 4 distances between lines of unlike elements by 0.34 eV on average, or 0.16% (HSE06 by 0.26 eV and PBEsol by 0.53 eV), and by 0.5 at most. That met our own marks. It had no case like this one, with such a species on this sort of substrate, so these values' errors may be larger. The scale of Zn is set in a metallic crystal, and carries over to other materials less well. On such scales r²SCAN's binding energies of gases were off from measurements by -0.1 to +0.1 eV for Sn, -1.2 to -0.3 eV for Ti, -1.1 to -0.3 eV for Cr, +0.3 to +0.4 eV for Fe and +0.2 to +0.9 eV for Co (at most 0.3%), and no other element was tested. A distance between such a line and another element's has that error too, and shifts between like compounds should be surer. On the molecules by which we chose the PAW files, r²SCAN's shifts differed on average from those of all-electron PySCF, whose whole core relaxes, by 0.10 eV for B (3%; 5 molecules; 0.12 eV in the final-state part alone), 0.03 eV for O (2%; 8 molecules; 0.05 eV in the final-state part alone) and 0.14 eV for Zn (6%; 3 molecules; 0.29 eV in the final-state part alone). In tests on a few insulators and semiconductors, a line moved by 0.03 eV on average and 0.16 at most with the holes twice as far apart, at the same coverage (21 holes, in PBEsol); by 0.03 eV on average and 0.10 at most with a thicker slab (9 holes, in PBEsol); by 0.01 eV on average and 0.08 at most with a finer k-mesh (15 holes, in PBEsol); by 0.03 eV on average and 0.13 at most with a cutoff of 600 eV and exact projectors (9 holes, in r²SCAN). Between our thin slabs of one compound, the distance of the substrate's own lines from each other varies by up to about 0.4 eV (0.7 in SrTiO₃). No shift of a surface species from a free molecule was checked against measurements, and such a one also has the error of the face's vacuum level. The lines are for this coverage, and include the field of the species in the other cells. In three PBEsol tests outside metals, a quarter of the coverage moved a line by 0.14 to 0.37 eV, or 14 to 27% of the species' change to the vacuum level. A line also depends on its structure: bonds 0.02 Å shorter moved one molecule's Hf 4f by 0.22 eV.", "substrate": {"about": "Its own lines are of a hole on one atom near the clean slab's middle, which is only 5 Å under its outermost atoms, moved by their initial-state shifts to the mean of that element's atoms there.", "doubt": "This polar slab has a field of its own, which tilted the inner levels by about 0.14 eV a bilayer in a PBEsol test of one ending. That lowers the top's lines against the substrate's own by roughly 0.2 eV, which isn't taken out, and can be most of a shift.", "binding_energy_eV": {"Zn 2p3/2": {"r²SCAN": 1024.07, "HSE06": 1024.06, "PBEsol": 1024.09}, "O 1s": {"r²SCAN": 533.28, "HSE06": 533.11, "PBEsol": 533.52}}, "standard_deviation_of_those_atoms'_levels_in_r²SCAN_eV": {"Zn": 0.13, "O": 0.07}, "electronic_permittivity_in_the_slab's_middle_in_r²SCAN": 4.5, "change_of_the_vacuum_level_from_the_clean_face's_in_r²SCAN_eV": 1.49}, "lines": [{"line": "B 1s", "atom": "B1", "which_is": "B in B2H6, bonded to 3 H, and to O of the surface", "atoms_like_it_with_itself": 1, "bond_lengths_ang": {"H": [1.2, 1.3, 1.34], "surface O": [1.42]}, "height_over_the_clean_face's_outermost_heavy_atom_ang": 1.1, "binding_energy_eV": {"r²SCAN": 193.6, "HSE06": 193.5, "PBEsol": 193.68}, "shifts": [{"from": "free B2H6's B bonded to 4 H and B", "eV": {"r²SCAN": -3.21, "HSE06": -3.14, "PBEsol": -3.32}, "initial-state_part_in_r²SCAN_eV": -1.17, "final-state_part_in_r²SCAN_eV": -2.04}], "in_r²SCAN": {"bader_charge_without_and_with_the_hole_e": [1.98, 0.65], "species'_gain_of_bader_electrons_with_the_hole": 0.53, "correction_for_the_hole's_images_already_included_eV": 3.13}}, {"line": "B 1s", "atom": "B2", "which_is": "B in B2H6, bonded to 4 H", "atoms_like_it_with_itself": 1, "bond_lengths_ang": {"H": [1.2, 1.2, 1.24, 1.31]}, "height_over_the_clean_face's_outermost_heavy_atom_ang": 1.4, "binding_energy_eV": {"r²SCAN": 191.97, "HSE06": 191.85, "PBEsol": 192.15}, "shifts": [{"from": "free B2H6's B bonded to 4 H and B", "eV": {"r²SCAN": -4.83, "HSE06": -4.79, "PBEsol": -4.86}, "initial-state_part_in_r²SCAN_eV": -2.72, "final-state_part_in_r²SCAN_eV": -2.11}], "in_r²SCAN": {"bader_charge_without_and_with_the_hole_e": [1.76, -0.01], "species'_gain_of_bader_electrons_with_the_hole": 0.22, "correction_for_the_hole's_images_already_included_eV": 3.19}}, {"line": "O 1s", "atom": "O3", "which_is": "surface O bonded to H and Zn, and to B of the species", "atoms_like_it_with_itself": 1, "bond_lengths_ang": {"H": [1.07], "Zn": [2.0], "species B": [1.42]}, "hydrogen_bonds": ["donated to O, 1.42 Å from the H"], "height_over_the_clean_face's_outermost_heavy_atom_ang": 0.6, "binding_energy_eV": {"r²SCAN": 534.75, "HSE06": 534.68, "PBEsol": 534.8}, "shifts": [{"from": "the substrate's own line", "eV": {"r²SCAN": 1.48, "HSE06": 1.57, "PBEsol": 1.28}, "initial-state_part_in_r²SCAN_eV": 0.19, "final-state_part_in_r²SCAN_eV": 1.29}], "in_r²SCAN": {"bader_charge_without_and_with_the_hole_e": [-1.47, -0.87], "correction_for_the_hole's_images_already_included_eV": 3.06}}, {"line": "Zn 2p3/2", "atom": "Zn4", "which_is": "surface Zn bonded to H and 3 O", "atoms_like_it_with_itself": 1, "bond_lengths_ang": {"H": [1.83], "O": [1.93, 1.94, 1.94]}, "height_over_the_clean_face's_outermost_heavy_atom_ang": -1.4, "binding_energy_eV": {"r²SCAN": 1024.48, "HSE06": 1024.55, "PBEsol": 1024.46}, "shifts": [{"from": "the substrate's own line", "eV": {"r²SCAN": 0.41, "HSE06": 0.49, "PBEsol": 0.37}, "initial-state_part_in_r²SCAN_eV": 0.5, "final-state_part_in_r²SCAN_eV": -0.09}], "in_r²SCAN": {"bader_charge_without_and_with_the_hole_e": [1.2, 1.76], "correction_for_the_hole's_images_already_included_eV": 2.86}}, {"line": "Zn 2p3/2", "atom": "Zn5", "which_is": "surface Zn bonded to 4 O", "atoms_like_it_with_itself": 3, "bond_lengths_ang": {"O": [1.98, 1.99, 2.06, 2.21]}, "height_over_the_clean_face's_outermost_heavy_atom_ang": -1.2, "binding_energy_eV": {"r²SCAN": 1024.55, "HSE06": 1024.59, "PBEsol": 1024.48}, "shifts": [{"from": "the substrate's own line", "eV": {"r²SCAN": 0.48, "HSE06": 0.53, "PBEsol": 0.39}, "initial-state_part_in_r²SCAN_eV": 0.28, "final-state_part_in_r²SCAN_eV": 0.2}], "in_r²SCAN": {"bader_charge_without_and_with_the_hole_e": [1.29, 1.87], "range_of_the_like_atoms'_initial-state_shifts_from_this_one_eV": [-0.15, 0.08], "correction_for_the_hole's_images_already_included_eV": 2.87}}, {"line": "O 1s", "atom": "O6", "which_is": "surface O bonded to H and Zn", "atoms_like_it_with_itself": 1, "bond_lengths_ang": {"H": [0.96], "Zn": [1.94]}, "hydrogen_bonds": ["accepted from O, 1.42 Å from the H"], "height_over_the_clean_face's_outermost_heavy_atom_ang": 0.6, "binding_energy_eV": {"r²SCAN": 534.39, "HSE06": 534.29, "PBEsol": 534.45}, "shifts": [{"from": "the substrate's own line", "eV": {"r²SCAN": 1.11, "HSE06": 1.17, "PBEsol": 0.92}, "initial-state_part_in_r²SCAN_eV": -0.3, "final-state_part_in_r²SCAN_eV": 1.41}], "in_r²SCAN": {"bader_charge_without_and_with_the_hole_e": [-1.27, -0.84], "correction_for_the_hole's_images_already_included_eV": 3.06}}], "agreement_of_the_functionals": {"shifts_whose_sign_they_agree_on": 6, "shifts_whose_sign_they_disagree_on": 0, "their_mean_span": "0.17 eV, or 9% of the shifts' mean size"}, "clean_face's_top_atoms'_binding_energies_in_r²SCAN_eV": ["O bonded to H and 3 Zn, 0.0 Å deep: 534.63", "Zn bonded to 5 O, 1.1 Å deep: 1024.53", "Zn bonded to 4 O, 1.4 Å deep: 1024.38", "O bonded to 4 Zn, 1.7 Å deep: 533.29", "O bonded to 4 Zn, 2.1 Å deep: 533.06"], "structure": {"about": "In Å, with z along the outward normal. The atoms with lines are numbered, and the rest of the species and the slab's nearest atoms follow.", "cell_ang": [[11.174, 0.0, 0.0], [-5.587, 9.677, 0.0], [0.0, 0.0, 23.0]], "atoms": ["B1 0.00 0.00 0.00", "B2 1.78 -1.47 0.27", "O3 0.64 1.17 -0.48", "Zn4 -1.51 -0.41 -2.48", "Zn5 1.28 -2.24 -2.27", "O6 -1.04 2.98 -0.54", "H -1.00 -0.41 -0.72", "H 2.41 -0.53 0.65", "H -0.35 -0.06 1.15", "H 2.35 -2.01 -0.69", "H 0.67 -1.12 -0.33", "H 1.43 -2.28 1.09", "H -1.72 2.84 0.13", "H -0.05 1.97 -0.41", "O -3.40 -0.43 -2.88", "O -0.52 -1.97 -3.08", "O -0.60 1.18 -3.09", "Zn -1.58 2.77 -2.39", "O 2.29 -3.82 -2.90", "Zn 1.24 1.16 -2.39", "O 2.19 -0.50 -2.87", "O 0.14 -3.77 -1.15", "H 0.17 -3.63 -0.20", "H 5.65 -4.05 -0.25", "Zn 4.11 -0.51 -2.44", "O 5.01 -5.41 -3.19", "Zn -1.40 -3.62 -2.46", "Zn -3.39 -0.44 -4.87", "Zn 4.19 -3.78 -2.47", "Zn 1.08 -5.35 -2.23", "Zn -0.62 1.17 -5.04", "Zn 2.23 -3.72 -4.88", "O -1.56 -0.44 -5.65", "Zn -0.58 -2.03 -5.04", "O 5.81 -3.78 -1.16", "H 5.55 -0.53 -0.17"]}, "run_times": ["the ground state of a slab in VASP, in PBEsol and then r²SCAN and then HSE06, with its answer to a field (122 atoms): 1,474 s on 16 vCPUs (AMD EPYC).", "a core hole of a slab in VASP, in PBEsol and then r²SCAN and then HSE06, 6 runs (122 atoms): 1,168 to 1,599 s each on 16 vCPUs (AMD EPYC, Intel Xeon)."]}